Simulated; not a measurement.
{"formula": "Na2CaPuF8", "space_group": "I-4m2", "property": "band gap", "method": {"name": "HSE06, without phonons or spin–orbit coupling", "program": "dft", "known_error": "We have no test on such magnets, and in our tests on four magnetic dioxides of actinides HSE06 missed the measured gap by 0.3 eV on average."}, "notes": ["The least direct gap is taken within one spin.", "HSE06's band edges were sought on its k-mesh, at points where the ground state's bands lie at or near their edges, and where its own levels pointed to a narrower gap. So a place that symmetry doesn't fix is usually taken from those bands, and is only rough.", "Spin–orbit coupling, which is left out, splits a partly filled f shell, and may change this gap markedly.", "Coordinates of k are in the reciprocal axes of the conventional cell.", "The remaining notes are on the crystal's structure and ground state.", "A partly filled 5f shell has several states in r²SCAN, and a calculation can end in one that is up to 0.1 eV per atom above the lowest, with another gap and another ranking of the magnetic orders.", "r²SCAN puts the filled 5f levels of plutonium too high and the empty ones too low, so the real gap may be much wider than r²SCAN's, as it was by 1.5 to 2 eV in our tests of three dioxides.", "r²SCAN can choose the wrong magnetic order, or give one to a crystal that really has none."], "caution": "The crystal's structure or ground state is in some doubt; see the notes after the results.", "values": {"band_gap_eV": 3.91, "gap_type": "indirect, but nearly direct", "valence_top_at": "zone-boundary point k = (0.5, 0.5, 0)", "conduction_bottom_at": "zone-boundary point k = (0.5, 0, 0.5)", "least_direct_gap_eV": 3.94, "least_direct_gap_at": "near k = (0.43, 0.23, 0)", "band_gap_with_spin_orbit_eV": null}, "structure": {"cell": {"a": 5.431, "c": 10.885}, "sites": [["Na", "2a", 0, 0, 0], ["Na", "2c", 0, 0.5, 0.25], ["Ca", "2b", 0, 0, 0.5], ["Pu", "2d", 0, 0.5, 0.75], ["F", "16j", 0.2349, 0.2578, 0.6279]], "relaxed_in": "r²SCAN", "starting_structure": "a calculated one from the Open Quantum Materials Database"}, "ground_state": {"method": "r²SCAN", "program": "dft", "energy_above_hull_meV_per_atom": 0, "band_gap_eV": 1.77, "band_gap_with_spin_orbit_eV": 1.7, "magnetic_order": "ferromagnetic", "kind_of_order_is_decided_in_this_method": false}, "notes_on_the_results": {"notes": ["Both edges belong to the majority spin.", "HSE06 with spin–orbit coupling isn't set up here for magnets. The change that the coupling makes in r²SCAN would leave a gap of 3.84 eV, but what it does to this partly filled shell there needn't hold in HSE06.", "The remaining notes are on the crystal's structure and ground state.", "The ground state's moments on plutonium are the spins alone, without the orbital moments that spin–orbit coupling brings. The real moments on plutonium, and their order, may be quite different, or they may vanish.", "The magnetic order is undecided, since the lowest states are too close to rank with confidence.", "The gap depends on the order: in r²SCAN and on the same k-points, another state, with opposed spins and no net moment, has a gap that is 0.06 eV wider.", "A distortion to a lower symmetry strains the crystal by up to 0.3% and shifts atoms by up to 0.02 Å, which is averaged out in the structure that is given."]}, "run_times": {"this_property": ["HSE06 single point with band energies, 2 runs (12 atoms, 45 k-points, bands at 7 k-points, spin-polarised): 2.0 to 4.0 min each on 16 vCPUs.", "PBEsol+U single point, 2 runs (12 atoms, 16 k-points, spin-polarised): 14 to 15 s each on 4 vCPUs (Intel Xeon).", "PBEsol+U search for the lowest filling of the orbitals (12 atoms, 16 k-points, spin-polarised, light settings): 72 s on 4 vCPUs (Intel Xeon).", "Together these used 1.7 vCPU-hours."]}}